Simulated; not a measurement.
{"formula": "Ba3Si6O9N4", "space_group": "P3", "property": "pair of antisites", "of": {"defect": "Ba and Si on each other's sites", "ends_as": "another defect, in which an exchanged atom lies far from the site that it was given", "charge": 0}, "method": {"name": "r²SCAN supercell, relaxed in a fixed cell", "program": "dft", "known_error": "It wasn't checked against measurement; in our tests larger cells changed it by up to 0.52 eV, and may change it by more where the two atoms aren't neighbours or leave their sites."}, "notes": ["Two nearby atoms of unlike elements, from among Ba and Si, were exchanged in a supercell of 132 atoms that repeats every 12.6 Å, and all atoms were relaxed in the fixed cell.", "Only the neutral defect was calculated, though in a crystal with a gap a charged one may cost less.", "An element's sites are numbered in the order in which the structure lists them.", "The remaining notes are on the crystal's structure and ground state.", "The gap in r²SCAN is typically 20 to 30% too narrow, by our tests."], "caution": "Some of these results are doubtful; see the notes after them.", "structure": {"cell": {"a": 7.256, "c": 6.796}, "sites": [["Ba", "1a", 0, 0, 0], ["Ba", "1b", "1/3", "2/3", 0.1277], ["Ba", "1c", "2/3", "1/3", 0.1891], ["Si", "3d", 0.0403, 0.7868, 0.4843], ["Si", "3d", 0.451, 0.0738, 0.6962], ["O", "3d", 0.0097, 0.7205, 0.257], ["O", "3d", 0.1188, 0.4107, 0.5447], ["O", "3d", 0.3924, 0.016, 0.9226], ["N", "1a", 0, 0, 0.5333], ["N", "3d", 0.4251, 0.2942, 0.6319]], "relaxed_in": "r²SCAN", "starting_structure": "a calculated one from the Materials Project"}, "values": {"energy_to_exchange_two_nearby_atoms_eV": 7.16}, "ground_state": {"method": "r²SCAN", "program": "dft", "energy_above_hull_meV_per_atom": 0, "magnetic_order": "none"}, "notes_on_the_results": {"notes": ["The cheapest pair is Ba1–Si1 (3.71 Å), whose exchange takes 7.16 eV.", "The exchanged Si ends 1.3 Å and the exchanged Ba ends 1.2 Å from the site that it was given, so the energy is that of what the swap turns into, and not of a plain pair of antisites. The distances that shorten by 0.4 Å or more, to under 3.6 Å, are 1 O–Si from 2.70 to 1.54 Å, 1 O–Si from 2.84 to 1.70 Å, 2 O–Si from 2.70 to 1.70 Å, 1 Ba–Si from 3.71 to 3.24 Å, 1 Ba–Si from 4.28 to 3.47 Å, 1 Ba–Si from 4.38 to 3.50 Å and 19 more, which may include new bonds. In all, 1 Si, 1 Ba and 3 O move by 0.6 to 2.6 Å.", "The crystal's gap in r²SCAN is 5.12 eV, and the swap leaves 2.0 electrons in it, about 0.7 eV above the valence band. Further filled levels lie up to about 0.2 eV above the valence band.", "A learned potential (PET-OMat) gave DFT its first guesses, and found no other low minimum by pushing the atoms around this pair, leaving aside any in which it goes back. Also relaxed: Ba3–Si2 (3.78 Å), 0.15 eV higher. Further pairs were relaxed only with that potential, which puts Ba2–Si2 (3.94 Å), Ba1–Si2 (3.67 Å), Ba3–Si1 (3.64 Å) and 3 more higher, though it can misrank them."]}, "run_times": {"this_property": ["The learned potential PET-OMat, relaxations of a supercell with an antisite pair (132 atoms, 8 defect positions): 3.8 min on 16 vCPUs (Intel Xeon).", "r²SCAN relaxation in a fixed cell, 3 runs (132 atoms, 3 k-points): from 40 s (6 steps) to 67 s (13 steps) on 16 vCPUs (AMD EPYC), summing to 2.7 min.", "r²SCAN single point, 5 runs (132 atoms): from 36 s (3 k-points, spin-polarised) to 71 s (12 k-points) on 16 vCPUs (AMD EPYC), summing to 4.0 min.", "r²SCAN single point, 2 runs (22 atoms): 15 s (18 k-points) and 25 s (72 k-points) on 4 vCPUs (AMD EPYC).", "Together these used 2.9 vCPU-hours.", "Its runs, timed or not, include those on the perfect crystal."]}}